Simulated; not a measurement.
{"formula": "Na2UF8", "space_group": "I4/mmm", "property": "point defect", "of": {"defect": "O on F's site"}, "method": {"name": "r²SCAN supercell at one k-point, searched from several starting structures in PBEsol, corrected for its size, and set against HSE06's band edges", "program": "VASP 6.6.1, with our DFT code for the band edges and the permittivity, and pydefect 0.10.1 for the correction", "known_error": "Twenty-four acceptors' levels were 0.26 eV from measured ones on average, and mostly too deep; formation energies were 0.5 eV off for Schottky and Frenkel pairs, nearly all in halides, and a like calculation of neutral oxygen vacancies was 0.8 eV off."}, "notes": ["Charges from +3 to −1 were calculated, in a supercell of 55 atoms whose images lie 10.1 Å apart. There, at one mean-value k-point, away from Γ, VASP relaxed 15 defect structures with PBEsol, and then, with r²SCAN, the best at each charge that the defect held. A relaxation stops, often at its first step in the second functional, once it is predicted to gain under 4 meV more in the first or 8 meV in the second, and that gain is counted. One that runs out of steps may have up to 50 meV left. The size correction (after Kumagai and Oba) uses a static permittivity of 4.5 to 6.3 by axis.", "The band edges are HSE06's, by our DFT code, 4.7 eV apart. Aligned by the mean electrostatic potential, HSE06's valence-band top lies 1.05 eV below r²SCAN's, and its conduction-band bottom 0.40 eV above r²SCAN's, whose gap is 3.22 eV with the supercell's settings. These values leave out spin–orbit coupling, which narrows the ground state's gap by 0.18 eV. Unless it is said below, a deep level stays put while those edges move, so its depth changes by that edge's shift.", "Only the nearest neighbours are listed, so longer bonds may be left out.", "The remaining notes are on the crystal's structure and ground state.", "In our tests against measurement, r²SCAN bound uranium's fluorides and chlorides too strongly, by 0.06 to 0.24 eV per atom, and most at its highest valences.", "Where empty 5f levels set the gap, that in r²SCAN can be far narrower than a hybrid functional's, and we haven't tested it against measurement.", "With spin–orbit coupling a gap in r²SCAN is usually too narrow, so it needn't be nearer the real one than the gap without."], "caution": "Some of these results are doubtful; see the notes after them.", "structure": {"cell": {"a": 5.497, "c": 10.466}, "sites": [["Na", "4d", 0, 0.5, 0.25], ["U", "2a", 0, 0, 0], ["F", "16m", 0.2215, 0.2215, 0.1182]], "relaxed_in": "r²SCAN", "starting_structure": "a calculated one from the Materials Project"}, "values": {"stable_charges": null, "transition_levels": null, "formation_energy_with_fermi_level_at_valence_band_top_eV": null, "formation_energy_with_fermi_level_in_mid_gap_eV": null}, "ground_state": {"method": "r²SCAN", "program": "our DFT code", "energy_above_hull_meV_per_atom": 0, "magnetic_order": "none"}, "notes_on_the_results": {"notes": ["The defect's levels aren't settled, since at a charge of +3 and +2 the whole cell rearranged. Started from the same rearrangement, the perfect supercell gains nothing that matters in PBEsol, so the rearrangement is the defect's own, and reaches too far for this cell.", "The study goes on without counting those runs of the defect, so none of the numbers below is settled. That leaves no calculated state at a charge of +3 and +2, though one there may be stable. It may lie far lower, so any formation energy below may be far too high, and any charge beyond those that were calculated is a guess. As the Fermi level rises through the gap, the defect's charge goes from +1 to 0, then −1. (+1/0) lies 2.41 eV above the valence-band top and 2.25 eV below the conduction-band bottom. (0/−1) lies 3.14 eV above the valence-band top and 1.52 eV below the conduction-band bottom. A missing state could only deepen the acceptor level.", "At a charge of −1, it has 1 U at 1.85 Å, 2 Na at 2.40 Å and 3 F at 2.49 to 2.52 Å, where F had 1 U at 2.12 Å, 2 Na at 2.39 Å and 3 F at 2.43 to 2.47 Å. At a charge of 0, with one unpaired electron and 73% of the atoms' spin on one O, it has 1 U at 2.13 Å, 3 F at 2.22 to 2.48 Å and 2 Na at 2.56 Å, where F had 1 U at 2.12 Å, 2 Na at 2.39 Å and 3 F at 2.43 to 2.47 Å. At a charge of +1, it has 2 F at 1.43 to 2.43 Å, 1 U at 2.17 Å and 1 Na at 2.37 Å, where F had 1 U at 2.12 Å, 2 Na at 2.39 Å and 3 F at 2.43 to 2.47 Å (of which 1 Na is now 4.08 Å away and 1 F is now 3.33 Å away), and lies 1.7 Å off the site, and one F atom has moved 1.6 Å towards the defect's site.", "Formation energy, not settled: 3.01 eV with the Fermi level in mid-gap (0.68 eV at the valence-band top and 1.58 eV at the conduction-band bottom), under the conditions of growth that favour the defect most, with chemical potentials, counted from the elements at 0 K, of −1.10 eV for O and −1.46 eV for F, in equilibrium with O₂ gas at 1000 K and 1 bar, solid NaUF₆ from the Materials Project and solid Na₃UF₈ from the Materials Project.", "At a charge of −1 the defect can capture a hole from the valence-band top, which frees 3.14 eV. Its luminescence isn't settled, since its levels aren't, so these numbers are only for information. The atoms then move, by 3.9 amu^½ Å in mass-weighted distance, and give 1.66 eV to phonons, so the emission peaks at 1.48 eV. Of that relaxation, 0.45 eV is the correction for the cell's size, mostly for the ions' polarisation beyond it. The motion and its forces are only those within the cell. By the forces that set off that motion, the phonons' mean energy is 30 meV, and so the Huang–Rhys factor is 55. That makes the band 0.53 eV wide at half its height in the cold, and 0.73 eV at 300 K. The two states' parabolas cross 0.33 eV up, which is the classical barrier to capture without light. Any error in HSE06's gap passes into these energies.", "At a charge of +3 and +2 at least one starting structure didn't settle, or rearranged the whole cell, and is left out. Much of the conduction-band bottom lies on U, whose 5f levels r²SCAN misplaces, so the defect's levels are less sure than usual.", "These further numbers aren't settled. States at a charge of +3 and +2 aren't counted, since the whole cell rearranged. If they are counted, then by r²SCAN's own states, at +3, +2, +1, 0 and −1, (+3/+1) lies 0.79 eV above the valence-band top, and the uncounted state at a charge of +2 misses being stable by 0.07 eV."]}, "run_times": {"this_property": ["Our DFT code, r²SCAN single point (11 atoms, 75 k-points): 13 s on 4 vCPUs (Intel Xeon).", "Our DFT code, HSE06 single point with band energies (11 atoms, 32 k-points, bands at 1 k-point): 14 s on 16 vCPUs (AMD EPYC).", "Our DFT code, r²SCAN single point with band energies (11 atoms, 147 k-points, bands at 4 k-points): 9 s on 4 vCPUs (Intel Xeon).", "Our DFT code, r²SCAN DFPT Γ-point phonons, permittivity and Born charges with their ground state (11 atoms, 75 k-points): 88 s on 16 vCPUs (AMD EPYC).", "pydefect, finite-size charge corrections, 19 runs: 2 to 3 s each on 4 vCPUs (AMD EPYC), summing to 45 s.", "Its runs, timed or not, include those on the perfect crystal, and any on an element, but not those behind its hull of competing phases."]}}